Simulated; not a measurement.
{"formula": "Sc5TiZn4", "space_group": "P4/mmm", "property": "magnetic ground state among collinear orders", "method": {"name": "r²SCAN", "program": "dft", "known_error": "On metals with no moment on V to Ni or in an f shell in our tests, it told rightly whether a magnet has a net moment or is an antiferromagnet in 4 of 7, gave moments to 7 of 18 that have no magnetic order, and made weak magnets' moments several times too large. Its competing phases and elements may have used any of our builds. Put on one zero, their energies agreed within 0.13 meV per atom in nine of ten, but about one magnetic run in fifty ended in another state."}, "notes": ["The moments are spins alone, and a site's is that within a sphere whose radius is about 0.4 of its atom's shortest bond.", "r²SCAN can give a metal moments that are too large, or that the real one lacks, and can choose the wrong order."], "caution": "Some of these results are doubtful; see the notes after them.", "structure": {"cell": {"a": 3.293, "c": 17.582}, "sites": [["Sc", "1a", 0, 0, 0], ["Sc", "2g", 0, 0, 0.1918], ["Sc", "2g", 0, 0, 0.3869], ["Ti", "1d", 0.5, 0.5, 0.5], ["Zn", "2h", 0.5, 0.5, 0.0956], ["Zn", "2h", 0.5, 0.5, 0.29]], "relaxed_in": "r²SCAN", "starting_structure": "a calculated one from the Alexandria database"}, "values": {"magnetic_order": "antiferromagnetic", "kind_of_order_is_decided_in_this_method": true, "net_moment_μB_per_formula_unit": 0.0, "site_moments_μB": {"Ti": [1.29, -1.29]}, "list_of_orders": [{"order": "the ground state's order (spins opposed in all of the Ti–Ti pairs at 3.27 Å and all at 17.73 Å)", "energy_meV_per_magnetic_atom": -167}, {"order": "spins opposed in all of the Ti–Ti pairs at 3.27 Å and none at 17.73 Å", "energy_meV_per_magnetic_atom": -166}, {"order": "spins opposed in half of the Ti–Ti pairs at 3.27 Å and all at 17.73 Å (0.9 μB on Ti)", "energy_meV_per_magnetic_atom": -60}, {"order": "no moments", "energy_meV_per_magnetic_atom": 0}]}, "ground_state": {"method": "r²SCAN", "program": "dft", "energy_above_hull_meV_per_atom": 32}, "notes_on_the_results": {"notes": ["By their coarse meshes of k-points, the list's energies can be several meV off.", "Spins are opposed in all of the Ti–Ti pairs at 3.29 Å and in none at 4.66 Å. The spins form alternating (111) layers, 2.3 Å apart.", "This is the lowest state found from 13 collinear starts. The list's distances and energies, per Ti, are from rougher runs with fewer k-points, on the structure relaxed from parallel spins. With the two compared states relaxed and with the full k-points, this state lies 177 meV per Ti below the state without moments."]}}